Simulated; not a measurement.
{"formula": "FeAsS", "space_group": "P2_1/c", "property": "point defect", "of": {"defect": "S vacancy"}, "method": {"name": "r²SCAN supercell at one k-point, searched from several starting structures in PBEsol, corrected for its size, and set against HSE06's band edges", "program": "VASP 6.6.1, with our DFT code for the band edges and the permittivity, our DFT code for the search for higher spins, and pydefect 0.10.1 for the correction", "known_error": "Seven anion vacancies' levels were 0.6 eV from measured ones on average; formation energies were 0.5 eV off for Schottky and Frenkel pairs, nearly all in halides, and a like calculation of neutral oxygen vacancies was 0.8 eV off."}, "notes": ["Charges from +2 to −2 were calculated, in a supercell of 72 atoms whose images lie 10.7 Å apart. There, at one mean-value k-point, away from Γ, VASP relaxed 16 defect structures with PBEsol, and then, with r²SCAN, the best at each charge that the defect held. A relaxation stops, often at its first step in the second functional, once it is predicted to gain under 4 meV more in the first or 8 meV in the second, and that gain is counted. One that runs out of steps may have up to 50 meV left. The size correction (after Kumagai and Oba) uses a static permittivity of 29 to 33 by axis."], "caution": "Some of these results are doubtful; see the notes after them.", "values": {"host_band_gap_eV": 1.28, "stable_charges": null, "transition_levels": [{"charges": "+1/0", "above_valence_band_eV": null, "below_conduction_band_eV": null}, {"charges": "0/-1", "above_valence_band_eV": null, "below_conduction_band_eV": null}, {"charges": "-1/-2", "above_valence_band_eV": null, "below_conduction_band_eV": null}], "formation_energy_with_fermi_level_at_valence_band_top_eV": {"+1": 2.47, "0": 3.07, "-1": 3.82, "-2": null}, "formation_energy_with_fermi_level_in_mid_gap_eV": 3.07, "growth_for_these_energies": {"favours_the_defect": "most", "chemical_potentials_from_elements_at_0_K_eV": {"S": -0.7}, "in_equilibrium_with": ["elemental As", "solid FeS from the Materials Project", "solid FeAs₂ from the Materials Project"]}, "opposite_growth": {"chemical_potentials_from_elements_at_0_K_eV": {"S": -0.67}, "in_equilibrium_with": ["solid FeS from the Materials Project", "solid Fe₄S₅ from Alexandria"], "adds_to_formation_energy_eV": 0.03}, "unpaired_electrons": {"+1": 3, "0": 2, "-1": null, "-2": null}, "capture_of_a_carrier": {"charge_before": 1, "captures": "electron", "zero_phonon_line_eV": 0.68, "relaxation_energy_eV": 0.12, "mean_phonon_energy_meV": 27, "huang_rhys_factor": null, "classical_barrier_to_nonradiative_capture_eV": null, "emission_peak_if_radiative_eV": 0.56, "emission_width_at_300_K_eV": 0.19}}, "structure": {"cell": {"a": 5.697, "b": 5.643, "c": 5.714, "beta": 111.72}, "sites": [["Fe", "4e", 0.2126, 0.0087, 0.2038], ["As", "4e", 0.3527, 0.6304, 0.1288], ["S", "4e", 0.1523, 0.1304, 0.8225]], "relaxed_in": "r²SCAN", "starting_structure": "a measured one from the Crystallography Open Database"}, "ground_state": {"method": "r²SCAN", "program": "our DFT code", "energy_above_hull_meV_per_atom": 5, "magnetic_order": "none"}, "notes_on_the_results": {"notes": ["Aligned by the mean electrostatic potential, HSE06's valence-band top lies 0.34 eV below r²SCAN's, and its conduction-band bottom 0.13 eV above r²SCAN's, whose gap is 0.81 eV with the supercell's settings. Unless it is said below, a deep level stays put while those edges move, so its depth changes by that edge's shift.", "At a charge of 0, with two unpaired electrons and 45% of the atoms' spin on two Fe, its 3 nearest Fe (at first 2.17 to 2.21 Å away) move about 0.1 Å outwards, and its nearest As (at first 2.37 Å away) moves about 0.05 Å outwards. At a charge of −1, with one unpaired electron and 65% of the atoms' spin on two Fe, its 3 nearest Fe (at first 2.17 to 2.21 Å away) move about 0.1 Å outwards, and its nearest As (at first 2.37 Å away) moves about 0.3 Å inwards. At a charge of +1, with three unpaired electrons and 53% of the atoms' spin on three Fe, its 3 nearest Fe (at first 2.17 to 2.21 Å away) move about 0.15 Å outwards, and its nearest As (at first 2.37 Å away) moves about 0.1 Å outwards. At a charge of −2, its 3 nearest Fe (at first 2.17 to 2.21 Å away) move about 0.15 Å outwards, and its nearest As (at first 2.37 Å away) moves about 0.35 Å inwards.", "These energies put the crystal 5 meV per atom above its competing phases of other formulas, which is within the functional's error, so it is taken as level with them, which narrows the chemical potentials' range or fixes them.", "Where a closed shell's last filled and first empty orbitals lay close in energy and were at least partly localised, our DFT code relaxed it in r²SCAN both without spin and as a triplet. For the charge of +2, where they lay 0.21 eV apart, the triplet was then relaxed in VASP too, and there it lies 1.00 eV lower than the closed shell once the spread carriers have moved with the band edges (0.67 eV lower before), and so takes its place. No state with opposed spins and no net moment was sought.", "At a charge of +1 the defect can capture an electron from the conduction-band bottom, which frees 0.68 eV. The atoms then move, by 1.6 amu^½ Å in mass-weighted distance, and give 0.12 eV to phonons, so the emission peaks at 0.56 eV. Of that relaxation, 0.02 eV is the correction for the cell's size, mostly for the ions' polarisation beyond it. The motion and its forces are only those within the cell. By the forces that set off that motion, the phonons' mean energy is 27 meV. That makes the band 0.13 eV wide at half its height in the cold, and 0.19 eV at 300 K. The classical barrier to capture and the Huang–Rhys factor are too sensitive to the small forces that were left on the initial structure to be given. Any error in HSE06's gap passes into these energies. Stiff modes rule the phonons' mean energy, so a Huang–Rhys factor made from it would be a lower bound. In our tests in GaN, this method's emission peaks were 0.15 to 0.9 eV too low.", "These further numbers aren't settled. A state at a charge of +2 isn't counted, since a carrier is too loosely held for this method to be trusted on its energy. If it is counted, then by r²SCAN's own states, at +2, +1, 0, −1 and −2, (+2/+1) lies 0.15 eV above the valence-band top. A carrier in a wide orbital is counted from its band edge there, and moves with it from r²SCAN to HSE06. The energy of so spread a hole depends on the cell. At its one k-point, the perfect crystal's highest filled level lies 0.06 eV below the valence-band top.", "The charge 0 is stable by only 0.07 eV, which is within this method's error, so it may not be stable at all. Each charge's spin was chosen at a k-point that splits degenerate levels, and in PBEsol unless another came close there or a triplet was run as above, so a higher one may be the true one. HSE06 may make the gap of a non-magnetic compound of Fe far too wide, as it does pyrite's by over 1 eV, so levels may lie nearer one edge or both than is given. The edges' error also passes into the formation energies of charged states, and of those with a shallow or localised carrier.", "Separate calculations, on this crystal or similar ones, suggest that, at a charge of −1 or −2, the vacancy may have a lower structure than this search found, in which an atom of another element has left its own site for the empty one. So the values that this is estimated to change most aren't given, and others may be off by some tenths of an eV. The other values and notes are for the structures that were found, which may persist behind a barrier that wasn't calculated.", "The remaining notes are on the crystal's structure and ground state.", "At its size, the gap in r²SCAN is typically 20 to 40% too narrow, by our tests, and can be under half the real one."]}, "run_times": {"this_property": ["Our DFT code, r²SCAN single point (12 atoms, 48 k-points): 8 s on 4 vCPUs (AMD EPYC).", "Our DFT code, HSE06 single point with band energies (12 atoms, 96 k-points, bands at 7 k-points): 3.3 min on 16 vCPUs (AMD EPYC).", "Our DFT code, HSE06 single point (12 atoms, 96 k-points): 1.8 min on 16 vCPUs (AMD EPYC).", "Our DFT code, r²SCAN single point with band energies (12 atoms, 5×5×5 k-mesh, bands at 4 k-points): 16 s on 4 vCPUs (AMD EPYC).", "Our DFT code, r²SCAN DFPT Γ-point phonons, permittivity and Born charges with their ground state (12 atoms, 150 k-points, further k-points of its own for the field's response): 57 s on 16 vCPUs (AMD EPYC).", "pydefect, finite-size charge corrections, 18 runs: 2 to 4 s each on 4 vCPUs, summing to 50 s.", "Our DFT code, r²SCAN relaxation of a supercell's atoms, to compare its spins, 2 runs (71 atoms, 1 k-point): 88 s (2 steps) and 22 min (spin-polarised, 5 steps) on 4 vCPUs (Intel Xeon).", "Its runs, timed or not, include those on the perfect crystal, and any on an element, but not those behind its hull of competing phases."]}}